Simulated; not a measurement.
{"formula": "Hf3Al2N", "space_group": "P4_132", "property": "magnetic ground state among collinear orders", "method": {"name": "r²SCAN", "program": "dft", "known_error": "On metals with no moment on V to Ni or in an f shell in our tests, it told rightly whether a magnet has a net moment or is an antiferromagnet in 4 of 7, gave moments to 7 of 18 that have no magnetic order, and made weak magnets' moments several times too large. Its competing phases and elements may have used any of our builds. Put on one zero, their energies agreed within 0.13 meV per atom in nine of ten, but about one magnetic run in fifty ended in another state."}, "notes": ["The moments are spins alone, and a site's is that within a sphere whose radius is about 0.4 of its atom's shortest bond.", "The values with spin–orbit coupling rest on a further run, with no atom moved and the spins started along c. All the others leave it out."], "caution": "Some of these results are doubtful; see the notes after them.", "structure": {"cell": {"a": 7.289}, "sites": [["Hf", "12d", 0.125, 0.2068, 0.4568], ["Al", "8c", 0.0721, 0.0721, 0.0721], ["N", "4a", 0.375, 0.375, 0.375]], "relaxed_in": "r²SCAN", "starting_structure": "a calculated one from the Alexandria database"}, "values": {"magnetic_order": "ferromagnetic", "kind_of_order_is_decided_in_this_method": false, "net_moment_μB_per_formula_unit": 0.45, "magnetisation_T": 0.054, "site_moments_μB": {"Hf": 0.05}, "spin_polarisation_at_fermi_level_percent": -42, "with_spin_orbit": {"net_spin_moment_μB_per_formula_unit": 0.22}, "without_it_on_the_same_k_points": {"net_spin_moment_μB_per_formula_unit": 0.23}, "list_of_orders": [{"order": "parallel spins", "energy_meV_per_magnetic_atom": 0}, {"order": "no moments", "energy_meV_per_magnetic_atom": 3.5}]}, "ground_state": {"method": "r²SCAN", "program": "dft", "energy_above_hull_meV_per_atom": 59}, "notes_on_the_results": {"notes": ["By their coarse meshes of k-points, the list's energies can be several meV off.", "The polarisation is averaged over about 0.1 eV, and is negative since it favours the minority spin.", "The magnetic order is undecided, since the lowest states are too close to rank with confidence. One of them has no moments, and the values are for another. The pairs that N bridges at over 140° are Hf–N–Hf at 4.47 Å (159°). DFT often gives a metal weak moments that the real one lacks, so this one's may not be real.", "This is the lowest state found from nine collinear starts. The list's distances and energies, per Hf, are from rougher runs with fewer k-points, on the structure relaxed from parallel spins. With the full k-points, and relaxed only where that promised a gain, the best other state lies 2.2 meV per Hf higher.", "Its states at the Fermi level have no value with spin–orbit coupling, since the ground state and the further runs with it and without it don't all have the same net moment, which may or may not be the coupling's doing."]}}